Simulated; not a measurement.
{"formula": "TlAgB2Cl8", "space_group": "R-3", "property": "Bader charges", "method": {"name": "r²SCAN+rVV10, with Bader's analysis of the density", "program": "our DFT code", "known_error": "In our tests on over 100 crystals, our DFT code's and VASP's mean charges of an element differed by 0.01 e in the median, and by about 0.3 e at most, in perchlorates, where our DFT code's match a calculation with all the electrons."}, "notes": ["A Bader charge is not an oxidation state: in a salt it's usually smaller, and in an alloy it also counts how the atoms share the space.", "Our own script averages the atoms' charges, and gives any maximum of the density on a bond between two like atoms of a non-metal or metalloid to those atoms.", "The values leave out spin–orbit coupling.", "The remaining notes are on the crystal's structure and ground state.", "r²SCAN+rVV10 puts Cu's and Ag's filled d levels too high, so such a compound's gap is typically 1 to 2 eV too narrow, and can close.", "With spin–orbit coupling a gap in r²SCAN+rVV10 is usually too narrow, so it needn't be nearer the real one than the gap without."], "structure": {"cell": {"a": 5.979, "c": 26.042}, "sites": [["Tl", "3a", 0, 0, 0], ["Ag", "3b", 0, 0, 0.5], ["B", "6c", 0, 0, 0.2527], ["Cl", "6c", 0, 0, 0.3237], ["Cl", "18f", 0.0233, 0.3056, 0.7708]], "relaxed_in": "r²SCAN+rVV10", "starting_structure": "a calculated one from the Alexandria database"}, "values": {"mean_charges_e": {"Tl": 0.8, "Ag": 0.66, "B": 2.04, "Cl": -0.69}, "mean_basin_volumes_Å3": {"Tl": 29.2, "Ag": 19.6, "B": 2.5, "Cl": 26.9}}, "ground_state": {"method": "r²SCAN+rVV10", "program": "our DFT code", "energy_above_hull_meV_per_atom": 4, "magnetic_order": "none"}, "run_times": {"this_property": ["Our DFT code, r²SCAN+rVV10 single point with Bader charges (12 atoms, 196 k-points): 16 s on 16 vCPUs (Intel Xeon)."]}}